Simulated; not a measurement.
{"formula": "Ti2Pd5Cu", "space_group": "I4/mmm", "property": "altermagnetism and spin splitting", "method": {"name": "r²SCAN", "program": "The DFT code and BoltzTraP2 26.3.1", "known_error": "Its classing of a given order agreed with a second analysis for all 137 antiferromagnets in our tests, and r²SCAN overstated the largest splitting by 40% in the one metal that we set against photoemission (Yang et al., arXiv:2405.12575)."}, "notes": ["The remaining notes are on the crystal's structure and ground state.", "r²SCAN can give a metal moments that are too large, or that the real one lacks, and can choose the wrong order."], "caution": "Some of these results are doubtful; see the notes after them.", "values": {"is_altermagnet": true, "largest_spin_moment_within_a_sphere_μB": 0.56, "wave_type": "d", "mean_splitting_in_the_top_1_eV_of_filled_states_eV": 0.068, "mean_splitting_in_the_bottom_1_eV_of_empty_states_eV": 0.056, "largest_splitting_in_those_filled_states_eV": 0.337, "largest_spin_polarisation_of_a_current_percent": 18, "is_clearly_below_other_sorts_of_order": false, "best_other_order_less_best_altermagnet_meV_per_magnetic_atom": 2.7}, "structure": {"cell": {"a": 5.554, "c": 7.528}, "sites": [["Ti", "4c", 0, 0.5, 0], ["Pd", "2a", 0, 0, 0], ["Pd", "8f", 0.25, 0.25, 0.25], ["Cu", "2b", 0, 0, 0.5]], "relaxed_in": "r²SCAN", "starting_structure": "a calculated one from the Alexandria database"}, "ground_state": {"method": "r²SCAN", "program": "dft", "energy_above_hull_meV_per_atom": 73, "magnetic_order": "antiferromagnetic", "kind_of_order_is_decided_in_this_method": false}, "notes_on_the_results": {"notes": ["Those differ slightly, which adds to the error of any difference between the runs, and can by itself fail a check.", "In the calculated order, spins are opposed in all of the Ti–Ti pairs at 3.76 Å and in all at 3.93 Å. The real crystal's pattern can be another.", "It is an altermagnet, of d-wave type. No translation or inversion takes one spin's atoms to the other's, but a fourfold rotation does. So the two spins' bands are split, with a sign that changes across two surfaces through Γ. Of the orders that were searched, the best that isn't an altermagnet lies within 4 meV per Ti of it, which is too close to rank. An order that alternates from cell to cell is no altermagnet. For each of the 3 distinct ways to double the cell, the one that is most like this order was also run, with no atom moved from this order's own relaxed structure. The lowest of those, which alternates across the (110) planes, lies 22 meV per Ti higher. The energy that is given for the best other order counts the lowest of the doubled cells too.", "The splittings leave out spin–orbit coupling, and are between each band and the same band of the other spin at its k-point. A mean splitting is over a mesh of 1,009 k-points that is skewed to keep off the planes where symmetry allows no splitting. The largest splitting found in the top 1 eV of the filled states is 0.34 eV, between −0.16 and +0.18 eV from the Fermi level, at a point near k = (0.27, 0.01, 0.52). Bands are paired in order of energy, which understates a splitting where they cross. By BoltzTraP2, at 300 K and with one relaxation time for both spins, a current is polarised by up to 18%, one way along [0 1 0] and the other way along [1 0 0]. Here k is in the reciprocal axes of the conventional cell.", "The remaining notes are on the crystal's structure and ground state.", "The magnetic order is undecided, since the lowest states are too close to rank with confidence."]}, "run_times": {"this_property": ["r²SCAN single point with band energies (8 atoms, 9×9×9 k-mesh, bands at 504 k-points, spin-polarised): 48 s on 16 vCPUs (AMD EPYC).", "BoltzTraP2, band interpolation and Boltzmann transport for one spin (8 atoms, 8 bands, 280 irreducible k-points): 3 s on 16 vCPUs (Intel Xeon).", "r²SCAN single point (8 atoms, 8×8×8 k-mesh, spin-polarised): 18 s on 4 vCPUs (AMD EPYC).", "r²SCAN single point, 5 runs (16 atoms, 256 k-points, spin-polarised): 23 s to 3.3 min each on 16 vCPUs, summing to 6.2 min.", "r²SCAN single point (16 atoms, 256 k-points, spin-polarised): 44 s on 16 vCPUs (AMD EPYC).", "Together these used 2.1 vCPU-hours."]}}